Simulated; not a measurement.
{"formula": "RbAlMo2O8", "space_group": "P-3m1", "property": "relaxed structure and formation energy", "method": {"name": "r²SCAN", "program": "dft", "known_error": "On oxides and halides in our tests, it missed measured formation enthalpies by 0.07 eV per atom and volumes by 1% on average. Its competing phases and elements may have used any of our builds. Put on one zero, their energies agreed within 0.13 meV per atom in nine of ten, but about one magnetic run in fifty ended in another state."}, "notes": ["A learned potential took the relaxation's first steps, and DFT finished it. No distortion of lower symmetry was looked for, except any that an order of spins or orbitals brings, so the crystal may be unstable against one.", "The hull is built from a list of measured and predicted phases of these elements, in the same method. Most of those were relaxed by a learned potential and then loosely by DFT, which in a few left the potential's cell as it was.", "In our tests the cohesive energies of 22 transition metals missed by 0.4 eV per atom on average, and a compound carries its elements' errors in proportion.", "A label such as O1 counts that element's sites, in the structure's order.", "The formation energy is relative to bcc Rb, fcc Al, bcc Mo and O₂ molecules.", "Our list of phases has no other structure of this formula, so none was compared.", "The relaxed crystal is itself among the listed phases, one from the Materials Project.", "In a wide-gap oxide of Ti, V, Nb, Ta, Mo or W, the gap in r²SCAN is typically 0 to 15% below the measured edge of absorption, by our tests."], "values": {"formation_energy_eV_per_atom": -2.442, "energy_above_hull_meV_per_atom": 0, "cohesive_energy_eV_per_atom": 5.64, "band_gap_eV": 4.36, "gap_is_direct": true, "least_direct_gap_eV": 4.36, "density_g_per_cm3": 3.58, "volume_Å3_per_atom": 16.71, "magnetic_order": "none", "dimensions_of_bonding": 3, "is_polar": false, "nearest_neighbours_Å": {"Mo–O": 1.72, "Al–O": 1.89, "Rb–O": 3.03}, "neighbours": {"Rb": "12 O (6 at 3.03 and 6 at 3.23 Å)", "Al": "6 O at 1.89 Å [AlO₆ octahedron]", "Mo": "4 O (1 at 1.72 and 3 at 1.78 Å) [MoO₄ tetrahedron]", "O1": "1 Mo at 1.72 Å and 3 Rb at 3.23 Å", "O2": "1 Mo at 1.78 Å, 1 Al at 1.89 Å (Mo–O–Al 162°) and 1 Rb at 3.03 Å"}, "shortest_distances_of_other_pairs_Å": {"Al–Mo": 3.62, "Rb–Al": 3.73, "Rb–Mo": 3.82}, "lowest_mixture_of_other_formulas": [{"formula": "Rb2Mo3O10", "space_group": "C2/c", "share_of_atoms": 0.625, "formation_energy_eV_per_atom": -2.211, "structure_is_from": "the Materials Project"}, {"formula": "Al2Mo3O12", "space_group": "Pbcn", "share_of_atoms": 0.236, "formation_energy_eV_per_atom": -2.462, "structure_is_from": "the Materials Project"}, {"formula": "Al2O3", "space_group": "R-3c", "share_of_atoms": 0.139, "formation_energy_eV_per_atom": -3.308, "structure_is_from": "the Materials Project"}], "energy_above_that_mixture_meV_per_atom": -19}, "structure": {"cell": {"a": 5.567, "c": 7.469}, "sites": [["Rb", "1a", 0, 0, 0], ["Al", "1b", 0, 0, 0.5], ["Mo", "2d", "1/3", "2/3", 0.2776], ["O", "2d", "1/3", "2/3", 0.047], ["O", "6i", 0.1581, 0.8419, 0.3511]], "relaxed_in": "r²SCAN", "before_relaxation": {"source": "a calculated one from the Materials Project", "space_group": "P-3m1", "cell": {"a": 5.654, "c": 7.476}, "sites": [["Rb", "1a", 0, 0, 0], ["Al", "1b", 0, 0, 0.5], ["Mo", "2d", "1/3", "2/3", 0.275], ["O", "2d", "1/3", "2/3", 0.0409], ["O", "6i", 0.1577, 0.8423, 0.3495]]}}, "notes_on_the_results": {"notes": ["Through its 6 O, Al shares corners with 6 Mo. Through its 4 O, Mo shares corners with 3 Al. That count leaves out Rb.", "No moments survive from a start with parallel spins.", "The band gap is direct, at Γ."]}, "run_times": {"relaxation_and_ground_state": ["The learned potential PET-MAD, first guess at the structure, which DFT may not use (12 atoms): 12 s on 4 vCPUs (AMD EPYC).", "r²SCAN single point, 2 runs (12 atoms): 7 s (240 k-points) and 10 s (48 k-points, spin-polarised) on 4 vCPUs.", "r²SCAN relaxation (12 atoms, 48 k-points, 4 steps): 8 s on 4 vCPUs (AMD EPYC).", "r²SCAN single point with band energies, 2 runs (12 atoms, 48 k-points): 5 s (bands at 8 k-points) and 6 s (bands at 38 k-points) on 4 vCPUs (AMD EPYC).", "Together these used 3.2 vCPU-minutes."]}}